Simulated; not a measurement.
{"molecule": "SiCl3(StBu)", "what": "The cross section and rate for the ionisation of (tert-butanethiolato)trichlorosilane by electrons, with its polarisability, in the gas", "formula": "C4H9Cl3SSi", "ligands": {"StBu": "tert-butanethiolato"}, "about": "Each species is calculated as one molecule in vacuum, in its lowest form found. Molecules are chosen to fill series, and some have never been made.", "series": ["The ions of MCl3(StBu), in the gas", "The ions of Si(StBu)X3, in the gas", "The ions of SiCl3X, in the gas"], "method": {"structure": "The lowest form found of the neutral, a singlet, from starts that the learned potential OrbMol-v2 proposed. It was relaxed in ωB97X-D3(BJ), in PySCF.", "cross_section": "The binary-encounter-Bethe (BEB) model of Kim and Rudd (Phys. Rev. A 50, 3954), a formula with no fitted constant, on the binding and kinetic energies of Hartree–Fock orbitals from PySCF 2.15.1. Those are in def2-TZVP. The level with the largest share (96%) of the orbital that ωB97X-D3(BJ)'s ion lacks is moved to ωB97M-V's vertical ionisation energy, as is any that lies above that, and the others keep Hartree–Fock's energies, which are often too deep. The rates depend strongly on those levels, so they're rougher than the peak. It's the total over all the ions that a collision gives, but leaves out excitation followed by autoionisation. Orbitals of like energies are listed together. Atoms beyond Ne have that basis uncontracted, and SBKJC core potentials, after Huo and Kim (Chem. Phys. Lett. 319, 576). Ionisation from those cores is left out.", "on_G₀W₀'s_levels": "The same sum, on ωB97X-D3(BJ)'s orbitals in that basis, with their binding energies from PySCF's G₀W₀ (density-fitted, by analytic continuation), and with no level moved. Each estimates a band of the photoelectron spectrum, without spin–orbit coupling, though beyond about 20 eV a real band often breaks up into satellites. Levels that DFT puts deeper than 40 eV only keep DFT's energies, and are marked so. A level's make-up is Löwdin's, in the free atoms' orbitals.", "dipole_and_polarisability": "ωB97M-V without its VV10 term, in PySCF, with all electrons in x2c-TZVPPall and diffuse functions. The polarisability is the electronic part alone, from the dipole in small static fields."}, "checks_against_measurements": ["On 13 measured peak cross sections of main-group molecules (etchants, CO2 and halides of Si, Ga, Ge and Sn), BEB on Hartree–Fock's levels is off by a mean of 1.54 Å² (20.6%), and it misses the limits that were set beforehand (20% in values, 50% in their differences, and 85% of those with the right sign). Its mean signed error is -9.8%, and its largest is 3.71 Å². Its differences between related molecules are 38% off, and 10 of the 11 that are clearly not zero have the right sign. On those 13, BEB on G₀W₀'s levels is off by 22.7%, and misses the limits too. On 7 more (alcohols, oxides of nitrogen and C2H2), which are too few to judge, the two are off by 12.5% and 20.6%, or 16.1% and 19.5% with a rough value for SiMe4.", "The rates, and the cross sections away from the peak, aren't checked.", "On 240 measured photoelectron bands up to 20 eV, of 50 small closed-shell molecules with no metal (matched in order), G₀W₀ is off by a mean of 0.24 eV (1.6%) and at most 1.0 eV, which passes the limit of 3% that was set beforehand. On 58 measured first bands of closed shells, many with heavy atoms, G₀W₀ is off by a mean of 0.15 eV (1.3%) and at most 0.5 eV, which passes the limit of 3% that was set beforehand. Radicals' aren't checked.", "On 16 measured polarisabilities (of hydrides, halides, three metallocenes and OsO4), ωB97M-V is off by a mean of 0.31 Å³ (3.6%), which passes the limit of 6% that was set beforehand, as do its trends. It had no case like this one, so this counts as unchecked."], "vertical_ionisation_energy_eV": {"ωB97M-V": 9.42, "PBE0-D3(BJ)": 9.24, "r²SCAN-D4": 9.14, "B2GP-PLYP-D3(BJ)": 9.38, "CCSD(T)": 9.5}, "Hartree–Fock_orbitals_[binding_eV,kinetic_eV,electrons]": [[10.3, 22.0, 2, "moved to the ionisation energy"], [11.7, 24.3, 2], [12.3, 28.3, 2], [12.5, 25.1, 2], [12.9, 24.9, 4], [13.5, 28.5, 4], [13.7, 26.5, 4], [14.5, 25.8, 4], [15.3, 25.1, 4], [15.7, 22.0, 4], [17.0, 25.7, 4], [17.3, 22.3, 2], [18.8, 20.4, 2], [20.7, 31.2, 2], [25.9, 33.8, 4], [26.1, 19.3, 2], [30.0, 14.9, 4], [30.7, 29.4, 2], [31.3, 14.1, 2], [306.1, 435.9, 8]], "BEB_cross_section_Å²": {"10 eV": 0.108, "12 eV": 0.52, "15 eV": 2.57, "20 eV": 8.29, "30 eV": 16.6, "50 eV": 23.5, "70 eV": 24.8, "100 eV": 24.0, "200 eV": 18.7, "500 eV": 10.8, "1000 eV": 6.47}, "its_peak": {"eV": 72, "Å²": 24.8}, "BEB_rate_coefficient_for_Maxwellian_electrons_m³_per_s": {"kT = 2 eV": {"value": 4.3e-16, "with_the_methods'_highest_and_lowest_ionisation_energies": [4.2e-16, 4.7e-16]}, "kT = 3 eV": {"value": 3.9e-15, "with_the_methods'_highest_and_lowest_ionisation_energies": [3.9e-15, 4.1e-15]}, "kT = 5 eV": {"value": 2.9e-14, "with_the_methods'_highest_and_lowest_ionisation_energies": [2.9e-14, 3e-14]}, "kT = 10 eV": {"value": 1.6e-13, "with_the_methods'_highest_and_lowest_ionisation_energies": [1.6e-13, 1.6e-13]}}, "on_G₀W₀'s_levels": {"G₀W₀_levels_[binding_eV,kinetic_eV,electrons,make-up]": [[9.7, 22.7, 2, "80% S 3p"], [11.1, 25.2, 2, "52% S 3p, 23% Cl 3p"], [11.6, 28.5, 2, "41% Cl 3p, 25% C 2p"], [11.7, 25.5, 2, "98% Cl 3p"], [12.1, 25.3, 4, "83% Cl 3p"], [12.6, 30.9, 2, "51% C 2p, 27% Cl 3p"], [12.8, 25.1, 2, "75% Cl 3p"], [12.8, 27.6, 4, "49% Cl 3p, 33% C 2p"], [13.6, 24.3, 2, "43% Cl 3p, 25% C 2p"], [13.6, 28.6, 2, "53% C 2p, 38% H 1s"], [14.3, 25.3, 4, "46% C 2p, 27% H 1s"], [14.7, 21.9, 4, "64% Cl 3p"], [15.7, 26.0, 4, "63% C 2p, 24% H 1s"], [16.0, 22.6, 2, "45% C 2p"], [17.3, 22.5, 2, "36% Cl 3p"], [18.7, 29.9, 2, "24% C 2p, 22% C 2s"], [22.3, 18.2, 2, "48% S 3s"], [22.8, 35.5, 4, "48% C 2s, 32% H 1s"], [25.3, 15.0, 4, "84% Cl 3s"], [26.2, 30.0, 2, "52% C 2s"], [26.5, 13.2, 2, "63% Cl 3s"], [280.2, 435.5, 8, "99% C 1s", "DFT's"]], "BEB_cross_section_Å²": {"10 eV": 0.0581, "12 eV": 0.593, "15 eV": 3.65, "20 eV": 10.4, "30 eV": 19.7, "50 eV": 26.9, "70 eV": 28.1, "100 eV": 26.8, "200 eV": 20.7, "500 eV": 11.8, "1000 eV": 7.08}, "its_peak": {"eV": 69, "Å²": 28.1}, "BEB_rate_coefficient_for_Maxwellian_electrons_m³_per_s": {"kT = 2 eV": 5.4e-16, "kT = 3 eV": 5e-15, "kT = 5 eV": 3.6e-14, "kT = 10 eV": 1.9e-13}, "agreement": "Its first level, at 9.66 eV, is 3% above ωB97M-V's vertical ionisation energy. Its peak is 13% above that on Hartree–Fock's levels, and its rate at kT = 3 eV is 28% above theirs."}, "in_ωB97M-V": {"dipole_moment_D": 2.87, "mean_polarisability_Å³": 20.1}, "atoms_in_ωB97X-D3(BJ)_Å": "Si 0.000 0.000 0.000; Cl -1.044 -1.618 0.659; Cl 1.681 -0.727 -0.890; Cl -1.132 0.931 -1.403; C 1.471 -0.667 2.901; C 1.644 0.822 2.607; C 1.423 1.641 3.885; C 3.027 1.115 2.023; S 0.347 1.460 1.445; H 1.668 -1.287 2.014; H 0.458 -0.890 3.265; H 2.193 -0.966 3.678; H 0.435 1.434 4.323; H 1.494 2.721 3.684; H 2.196 1.379 4.625; H 3.193 0.564 1.087; H 3.147 2.189 1.816; H 3.803 0.812 2.745", "run_times": ["ωB97X-D3(BJ) relaxations of a neutral species, with its vibrations, and its single points in four functionals and with spin–orbit coupling, and its ions at that structure, its Hartree–Fock orbitals and its dipole in small fields, in PySCF (18 atoms): 1,103 s on 8 vCPUs (AMD EPYC).", "ωB97X-D3(BJ) single points of a neutral and its cation, with the neutral's Hartree–Fock orbitals and G0W0 levels, in PySCF (18 atoms): 248 s on 8 vCPUs (AMD EPYC)."]}